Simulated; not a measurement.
{"formula": "Fe7O8", "space_group": "P-1", "property": "vacancy", "of": {"defect": "Fe vacancy", "charge": 0}, "method": {"name": "r²SCAN+U (U = 2.5 eV on Fe) supercell, relaxed in a fixed cell", "program": "dft", "known_error": ""}, "notes": ["Only the neutral defect was calculated, though in a crystal with a gap a charged one may cost less.", "An element's sites are numbered in the order in which the structure lists them.", "The remaining notes are on the crystal's structure and ground state.", "In our tests on oxides, the gap in r²SCAN with a U missed measured ones by 0.5 eV on average, and was about as often too wide as too narrow.", "r²SCAN+U can choose the wrong magnetic order, or give one to a crystal that really has none."], "caution": "Some of these results are doubtful; see the notes after them.", "structure": {"cell": {"a": 6.045, "b": 6.045, "c": 10.505, "alpha": 74.01, "beta": 73.46, "gamma": 60.71}, "sites": [["Fe", "1a", 0, 0, 0], ["Fe", "1b", 0, 0, 0.5], ["Fe", "1c", 0, 0.5, 0], ["Fe", "1d", 0.5, 0, 0], ["Fe", "1e", 0.5, 0.5, 0], ["Fe", "1f", 0.5, 0, 0.5], ["Fe", "1g", 0, 0.5, 0.5], ["Fe", "1h", 0.5, 0.5, 0.5], ["Fe", "2i", 0.2408, 0.2589, 0.2512], ["Fe", "2i", 0.251, 0.7552, 0.7514], ["Fe", "2i", 0.254, 0.752, 0.2505], ["O", "2i", 0.1161, 0.1486, 0.1183], ["O", "2i", 0.1229, 0.6558, 0.6218], ["O", "2i", 0.1305, 0.1276, 0.6073], ["O", "2i", 0.1417, 0.6378, 0.1151], ["O", "2i", 0.3516, 0.8814, 0.3812], ["O", "2i", 0.3666, 0.3745, 0.893], ["O", "2i", 0.3819, 0.3577, 0.3821], ["O", "2i", 0.3988, 0.8351, 0.8742]], "relaxed_in": "r²SCAN+U (U = 2.5 eV on Fe)", "starting_structure": "a calculated one from the Materials Project"}, "values": {"formation_energy_with_its_atom_put_in_its_element_eV": null, "element_as": null, "change_of_net_moment_muB": null}, "ground_state": {"method": "r²SCAN+U", "program": "dft", "energy_above_hull_meV_per_atom": 69, "magnetic_order": "ferrimagnetic"}, "notes_on_the_results": {"notes": ["Those differ slightly, which adds to the error of any difference between the runs, and can by itself fail a check.", "Its energy isn't settled. It changes how the orbitals are filled over 5.1 Å away, so the supercell has left the crystal's state. In a supercell of 90 atoms that repeats every 10.4 Å, the calculation gave 0.55 eV for the vacancy on Fe11, against Fe's fitted energy. The vacancy is set against the supercell relaxed without it, which lies 0.18 eV under the undistorted crystal. A lone vacancy's energy in this crystal may be very different, so nothing here counts as a value. A learned potential (PET-OMat) finds the crystal itself ready to distort, as DFT does, so DFT started from the undistorted crystal. There was no general search for other minima, and one may be lower. Four further starting structures for DFT, on one of the sites, had a new bond between two of the vacancy's anions, or one anion moved into the empty site. One of the first kind gave the lowest form, though those anions moved apart again. Its lead over the other forms may include the crystal's own gain. Such a starting structure might lower another site too.", "The remaining notes are on the crystal's structure and ground state.", "The lowest calculated mixture of competing phases rests on the fitted energy of Fe, with which that metal's compounds are usually off by 0.1 eV for each of its atoms, and seldom by over 0.3. Alloys and other metal-rich compounds of Fe are left out in r²SCAN+U, and one of them might lower the mixture."]}, "run_times": {"this_property": ["The learned potential PET-OMat, relaxations of a supercell with a vacancy (89 atoms, 11 defect positions): 54 s on 16 vCPUs (Intel Xeon).", "r²SCAN+U relaxation in a fixed cell, 51 runs (18 k-points, spin-polarised): from 5.6 min (89 atoms, 10 steps) to 52 min (89 atoms, 21 steps) on 16 vCPUs, summing to 18 h.", "r²SCAN+U single point, 6 runs (spin-polarised): from 28 s (30 atoms, 54 k-points) to 38 min (90 atoms, 48 k-points) on 16 vCPUs (AMD EPYC), summing to 60 min.", "r²SCAN+U relaxation in a fixed cell, with its SCF unconverged (89 atoms, 18 k-points, spin-polarised): 62 min on 16 vCPUs (AMD EPYC).", "r²SCAN+U relaxation in a fixed cell (89 atoms, 18 k-points, spin-polarised, 14 steps): 8.0 h on 32 vCPUs (Intel Xeon).", "Together these used 572 vCPU-hours.", "Its runs, timed or not, include those on the perfect crystal, but not any shared ones behind its element's energy."]}}